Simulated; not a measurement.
{"formula": "BaIn2Si3O10", "space_group": "P2_1/m", "property": "electronic permittivity and Born charges", "method": {"name": "HSE06 perturbation theory, with the ions held, on the structure from r²SCAN", "program": "dft", "known_error": "In our tests of HSE06 on 19 crystals without moments, the electronic permittivity was typically 2% from the measured one, and at worst 35% too low."}, "notes": ["The indices and the reflectance, at normal incidence, hold well below the gap and above the vibrations, and the polarisability is by Clausius and Mossotti's relation. A single permittivity is a mean over directions, and the single index and the reflectance follow from the mean electronic permittivity. The principal indices are listed lowest first, and the birefringence is their spread.", "Tensors have x along a and y in the plane of a and b, and a Born tensor is that of the atom at its site's listed position, with a row for each direction of the field. An element's sites are numbered in the structure's order.", "The structure's stability wasn't tested in HSE06.", "The remaining notes are on the crystal's structure and ground state.", "The gap in r²SCAN is typically 20 to 30% too narrow, by our tests."], "caution": "Some of these results are doubtful; see the notes after them.", "values": {"electronic_permittivity": 3.08, "refractive_index": 1.75, "principal_refractive_indices": [1.749, 1.753, 1.761], "birefringence": 0.012, "reflectance_below_the_gap": 0.075, "electronic_polarisability_Å3_per_formula_unit": 20.0, "electronic_permittivity_tensor": [[3.08, 0, -0.02], [0, 3.07, 0], [-0.02, 0, 3.08]], "born_charges_e": [{"site": "Ba", "mean": 2.72, "tensor": [[2.73, 0, -0.14], [0, 2.89, 0], [-0.09, 0, 2.54]]}, {"site": "In", "mean": 3.42, "tensor": [[3.51, 0.06, -0.04], [0.03, 3.36, 0.01], [-0.08, 0.01, 3.38]]}, {"site": "Si1", "mean": 3.29, "tensor": [[3.29, 0, 0.22], [0, 3.22, 0], [-0.08, 0, 3.36]]}, {"site": "Si2", "mean": 3.27, "tensor": [[3.2, -0.26, -0.14], [0.17, 3.23, 0.03], [0.06, -0.33, 3.39]]}, {"site": "O1", "mean": -1.98, "tensor": [[-2.4, 0, -0.39], [0, -1.85, 0], [-0.39, 0, -1.68]]}, {"site": "O2", "mean": -1.96, "tensor": [[-2.25, 0, 0.33], [0, -1.99, 0], [0.4, 0, -1.64]]}, {"site": "O3", "mean": -1.97, "tensor": [[-2.1, -0.3, 0.51], [-0.35, -1.66, -0.12], [0.53, -0.1, -2.14]]}, {"site": "O4", "mean": -1.96, "tensor": [[-1.69, 0.26, 0.02], [0.25, -1.62, 0.23], [-0.1, 0.42, -2.56]]}, {"site": "O5", "mean": -1.9, "tensor": [[-2.02, -0.52, -0.17], [-0.45, -2.21, 0.04], [-0.16, -0.01, -1.46]]}, {"site": "O6", "mean": -1.9, "tensor": [[-1.58, 0.38, -0.19], [0.46, -2.23, 0.73], [-0.17, 0.63, -1.9]]}]}, "structure": {"cell": {"a": 5.34, "b": 11.995, "c": 6.651, "beta": 106.5}, "sites": [["Ba", "2e", 0.2442, 0.25, 0.4781], ["In", "4f", 0.1569, 0.6, 0.1785], ["Si", "2e", 0.423, 0.25, 0.0115], ["Si", "4f", 0.3005, 0.5569, 0.709], ["O", "2e", 0.122, 0.25, 0.8686], ["O", "2e", 0.6387, 0.25, 0.8828], ["O", "4f", 0.0952, 0.5475, 0.8535], ["O", "4f", 0.1493, 0.6177, 0.4921], ["O", "4f", 0.4399, 0.0592, 0.6918], ["O", "4f", 0.4612, 0.1419, 0.1651]], "relaxed_in": "r²SCAN", "starting_structure": "a guess, made by putting other elements into another crystal's structure, and relaxing or resizing it with learned potentials"}, "ground_state": {"method": "r²SCAN", "program": "dft", "energy_above_hull_meV_per_atom": 0, "magnetic_order": "none"}, "notes_on_the_results": {"notes": ["Those differ slightly, which adds to the error of any difference between the runs, and can by itself fail a check.", "The field's k-mesh was a little too coarse. So HSE06's response is corrected by two thirds of the change that r²SCAN shows from that mesh to a converged one, since HSE06's electronic permittivity changed by about that share in our tests. Uncorrected, the mean electronic permittivity is 3.06."]}, "run_times": {"this_property": ["HSE06 single point (32 atoms, 6 k-points): 11 s on 16 vCPUs (AMD EPYC).", "HSE06 DFPT permittivity and Born charges with their ground state (32 atoms, 6 k-points): 13 min on 16 vCPUs (Intel Xeon).", "r²SCAN DFPT permittivity and Born charges with their ground state (32 atoms, 6 k-points): 82 s on 16 vCPUs (Intel Xeon).", "r²SCAN DFPT permittivity and Born charges with their ground state (32 atoms, 24 k-points, further k-points of its own for the field's response): 36 s on 16 vCPUs (AMD EPYC).", "Together these used 4.1 vCPU-hours."]}}